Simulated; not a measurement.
{"formula": "AgTaS3", "space_group": "Cmcm", "property": "doping limits", "method": {"name": "r²SCAN supercells of the charged native defects, at one k-point, corrected for their size, and set against HSE06's band edges", "program": "VASP 6.6.1, with our DFT code for the band edges and the permittivity, and pydefect 0.10.1 for the correction", "known_error": "Where two crystals' limits differed by 0.75 eV or more, the one with the lower value had reached the higher measured carrier density in 26 of 26 p-type pairs, mostly against three oxides, and 36 of 47 n-type ones, and in wide gaps the limits can be too hopeful by 0.7 eV or more."}, "notes": ["A limit is the Fermi level at which the first of these native defects costs nothing, and says nothing of whether a dopant dissolves or is shallow.", "The values leave out spin–orbit coupling.", "The remaining notes are on the crystal's structure and ground state.", "A real form can lie above another if it is made at high pressure or temperature. DFT can also misrank two forms, as r²SCAN puts rutile above anatase, and hcp Co above bcc.", "r²SCAN puts Cu's and Ag's filled d levels too high, so such a compound's gap is typically 0.6 to 1.1 eV too narrow, and can close."], "caution": "The crystal's structure or ground state is in some doubt; see the notes after the results.", "structure": {"cell": {"a": 3.387, "b": 14.139, "c": 7.781}, "sites": [["Ag", "4a", 0, 0, 0], ["Ta", "4c", 0, 0.2627, 0.25], ["S", "4c", 0, 0.8962, 0.25], ["S", "8f", 0, 0.3266, 0.5707]], "relaxed_in": "r²SCAN", "starting_structure": "a measured one from the Crystallography Open Database"}, "values": {"host_band_gap_eV": 0.39, "p_type_limit_above_valence_band_eV": -0.23, "n_type_limit_below_conduction_band_eV": -0.04, "growth_for_these_limits": "the best for each doping"}, "ground_state": {"method": "r²SCAN", "program": "our DFT code", "energy_above_hull_meV_per_atom": 11, "magnetic_order": "none"}, "notes_on_the_results": {"notes": ["The limits are from vacancies of Ag, Ta and S; interstitial Ag, Ta and S; the antisites S on Ag, S on Ta, Ag on S, Ta on S, Ta on Ag and Ag on Ta. Net charges are in brackets, with any spin. With its electrons paired, each is taken at its usual charges, or, if it has none, at growing charges of both signs, up to one that is too great for it, and beyond 4 only as far as its ions' full charges lead. Unpaired electrons are tried where one of those states has a level for them. A listed state needn't be the defect's stable one anywhere in the gap, and at a high charge may include carriers that the host traps beside it. The supercell has 50 atoms, and its images lie 10.3 Å apart. There, at one mean-value k-point, away from Γ, VASP relaxed 99 defect structures with PBEsol, and then, with r²SCAN, each defect's best at each charge that it held. A relaxation stops, often at its first step in the second functional, once it is predicted to gain under 4 meV more in the first or 8 meV in the second, and that gain is counted. One that runs out of steps may have up to 50 meV left. The size correction (after Kumagai and Oba) uses a static permittivity of 12 to 20 by axis, from our DFT code's perturbation theory with r²SCAN. That functional gives this crystal next to no gap, so the permittivity is a rough one, from a coarse k-mesh that avoids the points of high symmetry, and with the response to a field in HSE06.", "Aligned by the mean electrostatic potential, HSE06's valence-band top lies 0.32 eV below r²SCAN's, and its conduction-band bottom 0.07 eV above r²SCAN's, whose gap is 0.00 eV with the supercell's settings. Since its bands meet or nearly do, r²SCAN's edges needn't be the same states as HSE06's, so whatever rests on them is rough. The chemical potentials are bounded by the crystal's competing phases, calculated in our DFT code with r²SCAN at 0 K. Any lower form of its own formula is ignored.", "p-type limit: −0.23 eV, counted from the valence-band top into the gap, and so inside the band. Only with the Fermi level there would the S vacancy (2+) cost nothing. By HSE06's edges that is too near the edge to tell whether p-type doping is hindered. This is in the growth that favours p-type doping most, with chemical potentials, counted from the elements at 0 K, of −0.21 eV for Ag, −3.23 eV for Ta and −0.18 eV for S, in equilibrium with solid TaS₃, solid AgTa₄S₈ (structure by analogy) and solid Ag₃TaS₄ (structure by analogy). The limit depends on how stable solid AgTa₄S₈ and solid Ag₃TaS₄ really are, for which only a predicted structure was used.", "In that growth, with the Fermi level at the valence-band top, the formation energies, in the order in which the donors would pin it, are 0.46 eV for the S vacancy (2+), 1.48 eV for Ag on S (3+), 0.59 eV for interstitial Ag (+), 1.58 eV for Ag on S (2+, spin 1/2), 5.15 eV for Ta on S (5+), 3.40 eV for interstitial Ta (3+), 6.88 eV for Ta on S (6+, spin 1/2), 8.54 eV for Ta on S (7+), 4.96 eV for Ta on S (4+, spin 1/2), 5.07 eV for Ta on Ag (4+), 3.89 eV for Ta on Ag (3+, spin 1/2), 4.16 eV for S on Ta (3+), 4.55 eV for Ta on S (3+), 1.58 eV for Ag on S (+), 3.18 eV for interstitial Ta (2+, spin 1/2), 3.62 eV for Ta on Ag (2+), 4.79 eV for Ta on S (2+, spin 1/2), 2.72 eV for S on Ta (+), 3.68 eV for Ta on Ag (+, spin 1/2) and 5.10 eV for Ta on S (+, spin 1). Where a defect costs more at a greater charge, by these energies it never takes that charge with the Fermi level in the gap. Around the S vacancy (2+), one S atom nearby moves 1.4 Å, to lie between two empty sites, and then has 2 Ta at 2.41 Å.", "n-type limit: −0.04 eV, counted from the conduction-band bottom into the gap, and so inside the band. Only with the Fermi level there would the Ag vacancy (−) cost nothing. By HSE06's edges that is too near the edge to tell whether n-type doping is hindered. This is in the same growth. The limit depends on how stable solid AgTa₄S₈ and solid Ag₃TaS₄ really are, for which only a predicted structure was used.", "In that growth, with the Fermi level at the conduction-band bottom, the formation energies, in the order in which the acceptors would pin it, are 0.04 eV for the Ag vacancy (−), 4.72 eV for the Ta vacancy (5−), 3.94 eV for Ag on Ta (4−), 3.25 eV for Ag on Ta (3−, spin 1/2), 3.79 eV for the Ta vacancy (3−), 2.54 eV for Ag on Ta (2−), 3.90 eV for S on Ta (3−), 3.50 eV for S on Ta (2−, spin 1/2), 3.54 eV for the Ta vacancy (2−, spin 1/2), 3.05 eV for S on Ta (−), 10.76 eV for Ta on S (3−), 9.92 eV for Ta on S (2−, spin 1/2) and 6.15 eV for Ta on S (−). Where a defect costs more at a greater charge, by these energies it never takes that charge with the Fermi level in the gap. Around the Ag vacancy (−), its 2 nearest S (at first 2.44 Å away) move about 0.05 Å inwards.", "Interstitial Ta (5+), interstitial Ta (4+), S on Ag (3+), S on Ag (+), S on Ag (2+) and S on Ta (2+) are left out, since each doesn't hold that charge here, and takes electrons from the valence band or from distant atoms. The S vacancy (2−), the S vacancy (−), the Ta vacancy (4−), interstitial S (2−), interstitial S (−), S on Ta (5−), S on Ta (4−) and Ag on S (−) are left out, since each doesn't hold that charge here, and gives electrons to the conduction band or to distant atoms. Whether a defect holds a charge was tested only in PBEsol or r²SCAN, so a state that is left out might be held with the Fermi level between r²SCAN's band edge and HSE06's. Both limits lie beyond r²SCAN's own band edges, so such a state could pin the Fermi level sooner. A hole or an electron in a wide orbital that is made of a band's own states is taken to move with that band's edge from r²SCAN to HSE06. The formation energies above include that change, which is 0.64 eV for S on Ta (3+), 0.07 eV for Ta on S (+, spin 1), 0.64 eV for Ta on S (7+), 0.07 eV for Ta on S (2+, spin 1/2), 0.07 eV for Ta on S (4+, spin 1/2), 0.32 eV for Ta on S (6+, spin 1/2), 0.64 eV for Ta on Ag (4+), 0.15 eV for Ag on Ta (4−), 0.15 eV for Ta on S (−), 0.29 eV for Ta on S (3−) and 0.22 eV for Ta on S (2−, spin 1/2).", "The remaining notes are on the crystal's structure and ground state.", "The crystal lies 11 meV per atom above another structure of this formula, one from our own calculations in space group P-1."]}, "run_times": {"this_property": ["Our DFT code, r²SCAN single point (10 atoms, 60 k-points): 10 s on 4 vCPUs (Intel Xeon).", "Our DFT code, HSE06 single point with band energies, 2 runs (10 atoms, 80 k-points): 31 s (bands at 1 k-point) and 58 s (bands at 6 k-points) on 16 vCPUs (AMD EPYC).", "Our DFT code, HSE06 single point (10 atoms, 80 k-points): 23 s on 16 vCPUs (AMD EPYC).", "Our DFT code, r²SCAN single point with band energies (10 atoms, 108 k-points, bands at 4 k-points): 14 s on 4 vCPUs (Intel Xeon).", "Our DFT code, r²SCAN DFPT permittivity and Born charges with their ground state, stopped by an error (10 atoms, 60 k-points): 3.4 min on 16 vCPUs (Intel Xeon).", "Our DFT code, HSE06 DFPT permittivity and Born charges with their ground state (10 atoms, 60 k-points): 7.6 min on 32 vCPUs (AMD EPYC).", "Our DFT code, r²SCAN DFPT Γ-point phonons with their ground state (10 atoms, 60 k-points): 8.9 min on 16 vCPUs (Intel Xeon).", "pydefect, finite-size charge corrections, 135 runs: 1 to 3 s each on 4 vCPUs, summing to 4.8 min.", "Its runs, timed or not, include those on the perfect crystal, and any on an element, but not those behind its hull of competing phases."]}}